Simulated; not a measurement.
{"formula": "Rb2LiSbF6", "space_group": "Fm-3m", "property": "spin–orbit splittings at the band edges", "method": {"name": "r²SCAN with spin–orbit coupling", "program": "dft", "known_error": "In our tests on 11 semiconductors with no atom heavier than tellurium, r²SCAN's split-off energies were typically 5% under the measured ones (in Carrier and Wei, arXiv:cond-mat/0403409), while its gaps are usually too narrow, and its spin splittings have had only one test against measurement (Sakano et al., arXiv:1205.3005)."}, "notes": ["The bands, and so the gap, were made self-consistent with spin–orbit coupling, with no atom moved.", "The crystal has an inversion, which with time reversal keeps every level twofold, so no band's spins are split.", "The remaining notes are on the crystal's structure and ground state.", "The gap of a halide in r²SCAN is typically 25 to 35% too narrow, by our tests.", "With spin–orbit coupling a gap in r²SCAN is usually too narrow, so it needn't be nearer the real one than the gap without."], "structure": {"cell": {"a": 8.576}, "sites": [["Rb", "8c", 0.25, 0.25, 0.25], ["Li", "4a", 0, 0, 0], ["Sb", "4b", 0.5, 0.5, 0.5], ["F", "24e", 0.2435, 0, 0]], "relaxed_in": "r²SCAN", "starting_structure": "a calculated one from the Open Quantum Materials Database"}, "values": {"r²SCAN_gap_without_the_coupling_eV": 4.6, "r²SCAN_gap_with_the_coupling_eV": 4.22, "valence_top_at": "X", "conduction_bottom_at": "Γ", "valence_spin_splitting_meV": 0, "valence_spin_splitting_coefficient_α_eV_Å": 0, "conduction_spin_splitting_meV": 0, "conduction_spin_splitting_coefficient_α_eV_Å": 0}, "ground_state": {"method": "r²SCAN", "program": "dft", "energy_above_hull_meV_per_atom": 100, "magnetic_order": "none"}, "notes_on_the_results": {"notes": ["Without the coupling, neither edge is a threefold level that lies clear of the other bands, so no split-off energy is given."]}, "run_times": {"this_property": ["r²SCAN+SOC single point with band energies (10 atoms, 4×4×4 k-mesh, with a search for the band edges over many further k-points): 7 s on 16 vCPUs (Intel Xeon)."]}}